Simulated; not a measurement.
{"formula": "VMoAs2", "space_group": "Pmc2_1", "property": "magnetic ground state among collinear orders", "method": {"name": "r²SCAN", "program": "dft", "known_error": "On metals of V to Ni other than oxides and halides in our tests, it told rightly whether a magnet has a net moment or is an antiferromagnet in 82 of 96, made strong magnets' net moments 14% too large on average, and gave moments to 13 of 22 that have no magnetic order. Its competing phases and elements may have used any of our builds. Put on one zero, their energies agreed within 0.13 meV per atom in nine of ten, but about one magnetic run in fifty ended in another state."}, "notes": ["The moments are spins alone, and a site's is that within a sphere whose radius is about 0.4 of its atom's shortest bond.", "Plain r²SCAN's moments in the antiferromagnetic metals that we tested were about right where the measured ones are large, but 1 to 2 μB too high where those are about 2 μB or less. Plain r²SCAN also gives moments, small or large, to many metals that have no magnetic order."], "caution": "Some of these results are doubtful; see the notes after them.", "structure": {"cell": {"a": 3.389, "b": 6.376, "c": 5.915}, "sites": [["V", "2a", 0, 0.0602, 0], ["Mo", "2b", 0.5, 0.4389, 0.0154], ["As", "2a", 0, 0.3171, 0.3104], ["As", "2b", 0.5, 0.1766, 0.7022]], "relaxed_in": "r²SCAN", "starting_structure": "a calculated one from the Materials Project"}, "values": {"magnetic_order": "antiferromagnetic", "kind_of_order_is_decided_in_this_method": true, "net_moment_μB_per_formula_unit": 0.0, "site_moments_μB": {"V": [1.31, -1.31]}, "list_of_orders": [{"order": "the ground state's order (spins opposed in all of the V–V pairs at 3.09 Å, all at 3.37 Å, all at 6.25 Å and none at 6.32 Å)", "energy_meV_per_magnetic_atom": -19.9}, {"order": "spins opposed in all of the V–V pairs at 3.09 Å, all at 3.37 Å, none at 6.25 Å and all at 6.32 Å", "energy_meV_per_magnetic_atom": -9.6}, {"order": "spins opposed in none of the V–V pairs at 3.09 Å, none at 3.37 Å, all at 6.25 Å and all at 6.32 Å (0.9 μB on V)", "energy_meV_per_magnetic_atom": -0.1}, {"order": "parallel spins (1.0 μB on V)", "energy_meV_per_magnetic_atom": 0}]}, "ground_state": {"method": "r²SCAN", "program": "dft", "energy_above_hull_meV_per_atom": 36}, "notes_on_the_results": {"notes": ["By their coarse meshes of k-points, the list's energies can be several meV off.", "Spins are opposed in all of the V–V pairs at 3.06 Å and in all at 3.39 Å. The spins form alternating (102) layers, 2.2 Å apart.", "This is the lowest state found from 13 collinear starts. The list's distances and energies, per V, are from rougher runs with fewer k-points, on the structure relaxed from parallel spins. With the two compared states relaxed and with the full k-points, this state lies 32 meV per V below parallel spins. The list leaves out further states, from +10.3 up."]}}